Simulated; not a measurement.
{"formula": "Rb3K2NpO6", "space_group": "C2/m", "property": "refractive index and optical absorption", "method": {"name": "r²SCAN with spin–orbit coupling, by independent particles, with the shift that would give HSE06's gap without the coupling, and without excitons, local fields or phonons", "program": "dft", "known_error": "In our tests it missed 15 measured gaps of compounds of Tl, Pb or Bi by 0.4 eV on average, mostly too low, and eight refractive indices were 4% too high."}, "notes": ["Each transition is smeared by 0.1 eV, which limits how well an onset is placed.", "The remaining notes are on the crystal's structure and ground state.", "Where empty 5f levels set the gap, that in r²SCAN can be far narrower than a hybrid functional's, and we haven't tested it against measurement.", "With spin–orbit coupling a gap in r²SCAN is usually too narrow, so it needn't be nearer the real one than the gap without."], "caution": "Some of these results are doubtful; see the notes after them.", "values": {"refractive_index_at_long_wavelengths": 1.79, "electronic_permittivity": 3.22, "refractive_index_at_589_nm": 1.84, "refractive_index_at_589_nm_by_polarisation": {"along a": 1.83, "along b": 1.83, "perpendicular to the ab plane": 1.85}, "birefringence_at_long_wavelengths": 0.017, "birefringence_at_589_nm": 0.02, "abbe_number": 22, "onset_of_direct_absorption_at_1_per_μm_eV": 3.43, "onset_above_band_gap_eV": 0.44, "onset_of_direct_absorption_at_10_per_μm_eV": 4.61, "direct_absorption_at_589_nm_per_μm": 0, "efficiency_of_an_ideal_solar_cell_0.5_μm_thick_by_direct_absorption_percent": 2.2}, "structure": {"cell": {"a": 6.565, "b": 11.238, "c": 6.605, "beta": 109.2}, "sites": [["Rb", "2a", 0, 0, 0], ["Rb", "4g", 0, 0.3253, 0], ["K", "4h", 0, 0.1654, 0.5], ["Np", "2d", 0, 0.5, 0.5], ["O", "4i", 0.3127, 0, 0.6912], ["O", "8j", 0.1901, 0.3722, 0.6888]], "relaxed_in": "r²SCAN", "starting_structure": "a calculated one from the Alexandria database"}, "ground_state": {"method": "r²SCAN", "program": "dft", "energy_above_hull_meV_per_atom": 0, "magnetic_order": "none"}, "notes_on_the_results": {"notes": ["Every transition is moved up by 1.73 eV, which without the coupling would make the least direct gap 3.35 eV, as in HSE06. The coupling narrows r²SCAN's least direct gap by 0.34 eV, to 1.27 eV, which the shift makes 3.00 eV. It narrows r²SCAN's band gap by 0.35 eV, and the same change turns the 3.34 eV in HSE06 into 2.99 eV.", "Direct absorption that is under 1 per μm, but can still matter in a thick piece, begins at the least direct gap of 3.00 eV.", "The polarisations' onsets lie close together: their spread, from where one reaches 1 per μm to where all do, is 0.02 eV.", "Up to 10 eV, the mean ε₂, smoothed by 0.1 eV, has 5 peaks, of which the lowest in energy and the most prominent are 0.58 at 3.6 eV, 4.5 at 4.8 eV, 4.5 at 7.5 eV and 5.0 at 8.6 eV.", "Sunlight (AM1.5G) offers 1.9 mA/cm² above the band gap of 2.99 eV, of which a film 500 nm thick on a mirror, with no reflection at its front, absorbs 0.9. With only the radiative loss of a perfect absorber with that gap, a film's efficiency would be 2.2%. That is as uncertain as the absorption near the edge.", "Without the coupling, by the same functional and shift, absorption would reach 1 per μm at 4.28 eV, which is 0.94 eV above its band gap of 3.34 eV; the index at 589 nm would be 1.85; the Abbe number would be 23.6; a film's efficiency would be 0.3%.", "With an empty 5f shell, the real absorption can begin far under HSE06's gap. UO₃'s begins about 1 eV under it (Wei et al., Chem. Sci. 16, 6744, 2025), and uranyl salts absorb from 2.5 eV (Skrodzki et al., Sci. Rep. 8, 11629, 2018), though our HSE06 gives UO₂F₂ a gap of 5.0 eV. The shift exceeds the unshifted direct gap with the coupling, so the strength of the absorption near the edge is uncertain. r²SCAN misplaces the f levels of Np, so the transitions from or to them are unreliable."]}, "run_times": {"this_property": ["r²SCAN single point (12 atoms, 36 k-points): 12 s on 4 vCPUs (Intel Xeon).", "HSE06 single point with band energies (12 atoms, 36 k-points, bands at 4 k-points): 1.9 min on 16 vCPUs (Intel Xeon).", "r²SCAN+SOC single point with band energies (12 atoms, 36 k-points, with a search for the band edges over many further k-points): 2.2 min on 16 vCPUs (AMD EPYC).", "r²SCAN+SOC single point with independent-particle optics (12 atoms, 4×4×4 k-mesh, 12×12×12 k-mesh for the optics, 116 empty bands): 35 min on 16 vCPUs (Intel Xeon).", "r²SCAN single point with independent-particle optics (12 atoms, 4×4×4 k-mesh, 12×12×12 k-mesh for the optics, 58 empty bands): 1.8 min on 16 vCPUs (AMD EPYC).", "r²SCAN single point with independent-particle optics (12 atoms, 84 k-points, 58 empty bands, k·p interpolation between the k-points): 9.6 min on 4 vCPUs (Intel Xeon).", "Together these used 11 vCPU-hours."]}}